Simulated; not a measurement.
{"title": "The binding of Ru–P pairs in Cu", "host": {"structure": "face-centred cubic", "space_group": "Fm-3m (225)", "sites_in_the_supercell": 108, "its_shortest_side_Å": 10.7}, "method": "Plane-wave PAW DFT in VASP 6.6.1, at 0 K and with no zero-point energy, in one periodic supercell of the ideal crystal. The learned potential PET-MAD proposed starts, and r²SCAN relaxed them. PBEsol and RPBE are single points on those structures, scaled to each one's own volume, and might themselves prefer others. All three share r²SCAN's corrections for a denser k-mesh and for elastic images. Relaxations were at a fixed lattice, at 420 eV on a 2×2×2 shifted mesh. The pairs' began shaken, and any symmetry that they nearly ended with was then made exact. The guests' values are from final single points at 500 eV, on a 4×4×4 shifted mesh, with Gaussian smearing of 0.2 eV extrapolated to none. The denser mesh is 6×6×6 shifted, with r²SCAN's density held, so VASP warns of its stress and forces, which aren't used. The potential relaxed 16 placings of the pair, and r²SCAN 3 of those: the nearest few, and the potential's lowest. So a lower form, or a bound one further apart, can have been missed. Sites are compared without the correction for images, with a replaced atom going to the bulk. Alone, Ru was relaxed with spin. No lone moment over 0.15 μB lasted, and the pairs ran without spin. A run with spin began with a few cycles of PBEsol+U, which aren't meant to converge, so that its moments started full. No value has a U.", "definitions": "A binding energy is the total energy of the two lone guests' cells, less that of the pair's cell and the perfect one, so it's positive where they attract. It's corrected for each cell's elastic energy with its periodic images, by point dipoles in an anisotropic continuum, from r²SCAN's stresses and stiffness in all three methods. Each guest is on the site that r²SCAN found lowest for it alone, of those listed as tried, and may shift in a pair. Only the lowest place of each sort is given, and another, such as a second kind of void, can lie within 0.03 eV. The host lacks only the atoms that the guests replace. No further vacancy, antisite or third guest takes part, and nothing precipitates, though any of those may lie far lower. Spins are collinear, with no spin–orbit coupling. A relaxation volume is that by which the free crystal would swell, and a moment is that in the atom's own sphere. A guest's neighbours are the host's atoms up to 0.35 Å beyond its nearest. A lone guest's offset of under 0.1 Å from its site may only be left from a shaken start.", "lab_check": "Pairs of two substitutional guests narrowly missed one of our marks against measurements. For five first-neighbour pairs of In in Cu and Ag, measured by perturbed angular correlation (tabulated by Baumvol et al., Phys. Rev. B 22, 5115), r²SCAN's mean error is 0.032 eV, or 29% of their mean binding, where the mark was 30%. But its mean error in their differences is 78% of the mean difference, where the mark was 70%. The sign is right in those five, and in five of six others of In in Ag (measured by Sternik and Królas). The sixth, In–Mn, attracts in the lab, while r²SCAN finds next to no binding. No other host, and no non-metal guest, was checked.", "known_errors": "The cell's size is probably the largest error. Going from 108 to 256 atoms moved r²SCAN's binding energy of the closest pair by 0.004 eV (2%) for Al–Al in Cu and 0.005 (10%) for Cu–Cu in Al, but by 0.08 (48%) for Ti–O in Al, whose greatest fell by 0.06 (60%). So one of under about 0.1 eV may be the cell's, even where the methods agree. Relaxing at the coarser settings can leave 0.02 eV, which is 20% of a weak binding of 0.1 eV. In five cases, denser meshes moved r²SCAN's by up to 0.024 eV (at most 14% of a case's largest), and the other two methods', with the shared correction, by up to 0.04 (at most 42%). In two, a higher cutoff with harder datasets moved them by up to 0.008 eV (5%). Those tests moved a lone guest's relaxation volume by up to 1.3 Å³ (20%). A harder search with the same potential, from another seed, found no lower pair in 6 of 6 cases. All these tests were in Al or Cu, but for one of the self-consistent mesh in Mo. Halving the smearing moves a binding energy by 0.005 eV on average (5% of a weak one), and by up to 0.025. No second code has repeated these values.", "host's_volume_per_atom_Å³": {"r²SCAN": 11.39, "PBEsol": 11.31, "RPBE": 12.41}, "lone_guests_in_r²SCAN": {"Ru": {"site": "in place of Cu", "neighbours_Å": "12 Cu at 2.56", "off_its_site_Å": 0.0, "Bader_charge": -0.26, "moment_μB": 0.0, "relaxation_volume_Å³": 3.2, "principal_elastic_dipoles_eV": [3.3, 3.3, 3.3]}, "P": {"site": "in place of Cu", "other_sites_tried_eV_above_it": {"between the sites": 2.35}, "neighbours_Å": "12 Cu at 2.53", "off_its_site_Å": 0.0, "Bader_charge": -0.57, "relaxation_volume_Å³": 1.1, "principal_elastic_dipoles_eV": [1.2, 1.2, 1.2]}}, "pairs": [{"distance_Å": 2.33, "binding_energy_eV": {"r²SCAN": 0.374, "PBEsol": 0.374, "RPBE": 0.379}, "of_which_the_corrections_eV": {"for_images": 0.003, "to_the_densest_mesh": -0.036}, "r²SCAN": {"their_sites'_distance_Å": 2.53, "shared_neighbours": 4, "change_in_relaxation_volume_Å³": -0.1, "host's_largest_move_Å": 0.1, "Ru": {"neighbours_Å": "4 Cu at 2.56, 2 Cu at 2.57, 4 Cu at 2.60, 1 Cu at 2.64", "off_its_site_Å": 0.13, "Bader_charge": -0.21}, "P": {"neighbours_Å": "2 Cu at 2.50, 4 Cu at 2.56, 4 Cu at 2.58, 1 Cu at 2.60", "off_its_site_Å": 0.07, "Bader_charge": -0.46}}}, {"distance_Å": 3.63, "binding_energy_eV": {"r²SCAN": -0.099, "PBEsol": -0.081, "RPBE": -0.062}, "of_which_the_corrections_eV": {"for_images": 0.002, "to_the_densest_mesh": -0.032}, "r²SCAN": {"their_sites'_distance_Å": 3.57, "shared_neighbours": 4, "change_in_relaxation_volume_Å³": 0.1, "host's_largest_move_Å": 0.04, "Ru": {"neighbours_Å": "4 Cu at 2.54, 4 Cu at 2.56, 4 Cu at 2.58", "off_its_site_Å": 0.04, "Bader_charge": -0.26}, "P": {"neighbours_Å": "4 Cu at 2.52, 4 Cu at 2.53, 4 Cu at 2.54", "off_its_site_Å": 0.01, "Bader_charge": -0.54}}}, {"distance_Å": 4.43, "binding_energy_eV": {"r²SCAN": 0.059, "PBEsol": 0.06, "RPBE": 0.062}, "of_which_the_corrections_eV": {"for_images": 0.001, "to_the_densest_mesh": -0.029}, "r²SCAN": {"their_sites'_distance_Å": 4.37, "shared_neighbours": 2, "change_in_relaxation_volume_Å³": -0.1, "host's_largest_move_Å": 0.04, "Ru": {"neighbours_Å": "5 Cu at 2.55, 5 Cu at 2.56, 2 Cu at 2.57", "off_its_site_Å": 0.02, "Bader_charge": -0.25}, "P": {"neighbours_Å": "1 Cu at 2.50, 4 Cu at 2.51, 2 Cu at 2.52, 2 Cu at 2.54, 3 Cu at 2.55", "off_its_site_Å": 0.04, "Bader_charge": -0.56}}}], "greatest_binding_energy_of_these_eV": {"r²SCAN": 0.374, "PBEsol": 0.374, "RPBE": 0.379}, "the_methods'_agreement": {"the_closest_form": "attracts in r²SCAN, PBEsol and RPBE", "each_method's_lowest_form": "attracts in r²SCAN, PBEsol and RPBE", "methods_that_prefer_another_form_than_r²SCAN's_by_over_0.02_eV": "none"}, "pairing_constant": {"about": "The number of pairs over the product of the lone guests' numbers, all three counted per host atom, in a dilute solution at equilibrium. It's summed over the listed forms that bind, each by its number of orientations, and has no vibrational or magnetic entropy, so it's good only to an order of magnitude at best. It's less sure where a lone guest rattles on its site, as F does in Cu, whose 24 orientations could as well count as one. The guests may not move fast enough to reach it.", "log10_at_100_°C": {"r²SCAN": 6.1, "PBEsol": 6.1, "RPBE": 6.2}, "log10_at_400_°C": {"r²SCAN": 3.9, "PBEsol": 3.9, "RPBE": 3.9}}, "atoms_near_r²SCAN's_lowest_pair_Å": "Ru 0.00 0.00 0.00; P 1.65 -1.65 0.00; Cu 3.45 0.08 0.00; Cu -0.08 -3.45 0.00; Cu 1.70 -3.48 1.78; Cu 1.70 -3.48 -1.78; Cu 3.48 -1.70 1.78; Cu 3.48 -1.70 -1.78; Cu 1.74 0.11 1.88; Cu 1.74 0.11 -1.88; Cu -0.11 -1.74 1.88; Cu -0.11 -1.74 -1.88; Cu 1.72 1.91 0.00; Cu -1.91 -1.72 0.00; Cu 3.48 -3.48 0.00; Cu -1.88 0.08 1.80; Cu -0.08 1.88 1.80; Cu -1.88 0.08 -1.80; Cu -0.08 1.88 -1.80; Cu -1.87 1.87 0.00", "run_times": ["a reference's energy against its size, by r²SCAN in VASP (1 atoms): 138 s on 32 vCPUs (AMD EPYC).", "a reference's energy against its size, by PBEsol in VASP (1 atoms): 50 s on 32 vCPUs (AMD EPYC).", "a reference's energy against its size, by RPBE in VASP (1 atoms): 55 s on 32 vCPUs (AMD EPYC).", "a relaxation by r²SCAN at the quick settings, in VASP, 12 runs (108 to 109 atoms): 539 to 5,994 s each on 32 vCPUs (AMD EPYC, Intel Xeon).", "the strained host, for its stiffness, by r²SCAN in VASP, 6 runs (1 atoms): 391 to 592 s each on 32 vCPUs (AMD EPYC).", "tests of the perfect cell for a distortion and a moment, by r²SCAN in VASP (108 atoms): 4,659 s on 32 vCPUs (AMD EPYC).", "a single point by r²SCAN at the final settings, and on a denser mesh with its density held, in VASP, 8 runs (108 to 109 atoms): 1,331 to 9,381 s each on 32 vCPUs (AMD EPYC, Intel Xeon).", "a search with the learned potential PET-MAD, 5 runs: 29 to 179 s each on 8 vCPUs (AMD EPYC, Intel Xeon).", "a single point by PBEsol at the final settings, in VASP, 6 runs (108 atoms): 366 to 2,070 s each on 32 vCPUs (AMD EPYC, Intel Xeon).", "a single point by RPBE at the final settings, in VASP, 6 runs (108 atoms): 449 to 2,735 s each on 32 vCPUs (AMD EPYC, Intel Xeon)."]}